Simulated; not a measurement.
{"reaction": "[Pb(OEt)2]2 → 2 Pb(OEt)2", "what": "Splitting the dimer of diethoxolead, in the gas", "ligands": {"OEt": "ethoxo"}, "about": "Each species is calculated as one uncharged molecule in vacuum, in its lowest form found, whatever its form in a real solid, liquid or vapour. Molecules are chosen to fill series, and some have never been made.", "series": ["Splitting the dimer of M(OEt)2, in the gas", "Splitting the dimer of PbZ2, in the gas"], "method": {"program": "The DFT code, in Gaussian basis sets, with all electrons and scalar relativity (X2C).", "structures": "Shapes, conformers and spins were searched with the learned potential OrbMol-v2. The lowest few of each spin were then relaxed in PBE0-D3(BJ), which also gave the harmonic vibrations. That used x2c-TZVPPall on C and H, and the energies' basis on other atoms.", "energies": "Single points on those structures, each with a search for lower electronic states, in x2c-TZVPPall (quadruple zeta from K on) with added diffuse functions, and with no counterpoise correction. Open shells are unrestricted, and so is a singlet where that lowers it. Each species has the spin that is lowest in ωB97M-V, which is the main method. ωB97M(2) is a double hybrid.", "CCSD(T)": "On restricted Hartree–Fock orbitals, in x2c-TZVPPall, plus MP2's change on going to x2c-QZVPPall with added diffuse functions. Hf to Hg instead have cc-pwCVTZ-PP and cc-pwCVQZ-PP, with core potentials. The valence is correlated, with any shells just under it, and the rest is frozen. It isn't extrapolated to a complete basis.", "thermal_terms": "An ideal gas at 1 bar, of rigid rotors with PBE0-D3(BJ)'s unscaled harmonic vibrations. The entropy of modes under about 100 cm⁻¹ is damped by Grimme's formula. Only one conformer counts, so entropies and free energies of floppy molecules are rough. All the methods share these terms, and the spin–orbit shift.", "charges_and_bond_orders": "Intrinsic charges and spin populations come from the DFT code's own form of intrinsic atomic orbitals, and bond orders are Wiberg–Mayer indices in similar orbitals.", "spin_orbit_coupling": "Its shift is that of self-consistent two-component PBE0, in a triple-zeta basis with spin–orbit core potentials on heavy atoms. A light degenerate radical has its first-order lowering instead, and a free F, Cl or Br atom has its hydride's shift plus that lowering (an atom's from the DFT code's built-in PBE atom)."}, "check_against_measurements": "This reaction counts as unchecked, as the check had too few cases like it. On 20 measured enthalpies of splitting dimers (halides of Li, Na, K, Al, Ga, In, Sn and Fe, and Al2Me6), ωB97M-V is off by a mean of 5 kJ/mol (3.1%), and passes the marks that were set beforehand.", "check_of_the_search": "Of 139 random reactions that were searched again, with 2.5 times the effort and other random starts, 0 of 263 species and 2 of 32 saddles came out over 4 kJ/mol lower. The largest fall in a barrier was 41 kJ/mol (13%). The reaction enthalpies moved by a mean of 0.1 kJ/mol (0.04%). That leaves out 1 whose repeat hadn't ended.", "products_less_reactants": {"enthalpy_at_298_K_kJ_per_mol": {"ωB97M-V": 179.8, "PBE0-D3(BJ)": 169.2, "r²SCAN-D4": 170.0, "ωB97M(2)": 175.8, "CCSD(T)": 179.2}, "agreement": "The 5 values agree on its sign. They span 11 kJ/mol, or 6% of ωB97M-V's.", "its_parts_kJ_per_mol": {"ωB97M-V electronic energy": 191.5, "spin–orbit shift": -6.9, "PBE0-D3(BJ) zero-point energy": -3.0, "heating to 298 K": -1.7}, "PBE0-D3(BJ)_entropy_at_298_K_J_per_mol_K": 200, "ωB97M-V_Gibbs_energy_at_1_bar_kJ_per_mol": {"298 K": 120, "500 K": 79, "700 K": 38}, "D3(BJ)_dispersion's_part_of_PBE0's_value_kJ_per_mol": 31.0}, "ceilings_on_the_rate": {"method": "A rough ceiling, as no path was searched: the equilibrium constant, times the rate at which the two products would rejoin if every collision of hard spheres 5 Å across did so, and at most kT/h. A barrier to rejoining, a change of spin or the need to line up makes the real rate lower, perhaps by powers of ten. It's the forward rate alone, in the high-pressure limit, so a small molecule at a reactor's pressure can be far slower, and a surface far faster. The rates aren't checked against measurements, and an error of 10 kJ/mol changes one 8-fold at 300 °C. The methods share their entropies, whose error can be tenfold too, and isn't in the spread.", "200 °C": {"log10_of_the_rate_per_s": {"ωB97M-V": -0.1, "PBE0-D3(BJ)": 1.1, "r²SCAN-D4": 1.0, "ωB97M(2)": 0.4, "CCSD(T)": 0.0}, "spread_across_methods_in_powers_of_ten": 1.2, "in_ωB97M-V": {"set_by": "the products' parting", "ΔH_kJ_per_mol": 177, "log10_of_the_prefactor_of_exp(−ΔH/RT)_per_s": 19.4}}, "300 °C": {"log10_of_the_rate_per_s": {"ωB97M-V": 3.4, "PBE0-D3(BJ)": 4.3, "r²SCAN-D4": 4.3, "ωB97M(2)": 3.7, "CCSD(T)": 3.4}, "spread_across_methods_in_powers_of_ten": 1.0, "in_ωB97M-V": {"set_by": "the products' parting", "ΔH_kJ_per_mol": 175, "log10_of_the_prefactor_of_exp(−ΔH/RT)_per_s": 19.3}}, "400 °C": {"log10_of_the_rate_per_s": {"ωB97M-V": 5.8, "PBE0-D3(BJ)": 6.6, "r²SCAN-D4": 6.5, "ωB97M(2)": 6.1, "CCSD(T)": 5.8}, "spread_across_methods_in_powers_of_ten": 0.8, "in_ωB97M-V": {"set_by": "the products' parting", "ΔH_kJ_per_mol": 174, "log10_of_the_prefactor_of_exp(−ΔH/RT)_per_s": 19.2}}}, "species": [{"species": "[Pb(OEt)2]2", "name": "diethoxolead dimer", "formula": "C8H20O4Pb2", "spin": "singlet", "starts_relaxed": {"by the learned potential": 80, "by DFT, until clearly higher": 3}, "in_PBE0-D3(BJ)": {"bonds_to_the_centre": [{"ligand": "OEt", "count": 1, "binds": "bridging", "distances_Å": {"Pb–O": [2.264, 2.278]}, "sum_of_those_bonds'_orders": 0.9, "ligand's_intrinsic_charge_e": -0.45}, {"ligand": "OEt", "count": 2, "distances_Å": {"Pb–O": 2.1}, "bond_order": 0.75, "relaxed_force_constant_N_per_m": 215, "ligand's_intrinsic_charge_e": -0.52}, {"ligand": "OEt", "count": 1, "binds": "bridging", "distances_Å": {"Pb–O": [2.274, 2.279]}, "sum_of_those_bonds'_orders": 0.89, "ligand's_intrinsic_charge_e": -0.45}], "angles_degrees": {"O–Pb–O": [73, 90, 95]}, "distance_between_the_centres_Å": 3.652, "bond_order_between_the_centres": 0.04, "centre's_charge_e": {"intrinsic": 0.97, "Bader": 1.3}, "dipole_moment_D": 0.18, "highest_filled_level_eV": -6.78, "orbital_gap_eV": 5.35, "zero_point_energy_kJ_per_mol": 731.8, "entropy_at_298_K_J_per_mol_K": 675, "strongest_harmonic_infrared_bands_[cm⁻¹,km/mol]": [[1093, 364], [1118, 153], [1146, 280], [2936, 148], [2982, 159]], "atoms_Å": "Pb 0.000 0.000 0.000; C 4.112 0.782 0.907; C 2.983 -0.149 1.288; O 2.203 -0.495 0.164; H 4.703 1.055 1.784; H 3.723 1.695 0.453; H 4.779 0.305 0.185; H 2.347 0.332 2.044; H 3.378 -1.059 1.756; C 0.861 1.638 -4.002; C 1.231 0.978 -2.691; O 0.186 1.108 -1.774; H -0.031 1.171 -4.426; H 1.675 1.554 -4.726; H 0.644 2.696 -3.844; H 2.154 1.432 -2.299; H 1.473 -0.082 -2.884; Pb 2.540 -2.429 -0.991; C -1.634 -3.021 -2.065; C -0.398 -2.194 -2.342; O 0.325 -1.938 -1.155; H -2.184 -3.214 -2.989; H -1.368 -3.978 -1.614; H -2.302 -2.498 -1.377; H 0.246 -2.725 -3.058; H -0.675 -1.247 -2.820; C 0.274 -4.281 1.619; C 1.466 -3.362 1.797; O 2.418 -3.531 0.790; H 0.602 -5.321 1.579; H -0.432 -4.173 2.448; H -0.248 -4.048 0.689; H 1.109 -2.320 1.852; H 1.944 -3.566 2.765"}}, {"species": "Pb(OEt)2", "name": "diethoxolead", "formula": "C4H10O2Pb", "spin": "singlet", "spins_tried": ["singlet", "triplet"], "starts_relaxed": {"by the learned potential": 38, "by DFT, until clearly higher": 6}, "in_PBE0-D3(BJ)": {"bonds_to_the_centre": [{"ligand": "OEt", "count": 1, "distances_Å": {"Pb–O": 2.068}, "bond_order": 0.86, "relaxed_force_constant_N_per_m": 257, "ligand's_intrinsic_charge_e": -0.47}, {"ligand": "OEt", "count": 1, "distances_Å": {"Pb–O": 2.091}, "bond_order": 0.79, "relaxed_force_constant_N_per_m": 240, "ligand's_intrinsic_charge_e": -0.5}], "angles_degrees": {"O–Pb–O": [93]}, "centre's_charge_e": {"intrinsic": 0.96, "Bader": 1.24}, "dipole_moment_D": 2.67, "highest_filled_level_eV": -7.14, "orbital_gap_eV": 5.08, "zero_point_energy_kJ_per_mol": 364.4, "entropy_at_298_K_J_per_mol_K": 437, "strongest_harmonic_infrared_bands_[cm⁻¹,km/mol]": [[1093, 145], [1128, 165], [1140, 149], [2931, 94], [3005, 139]], "atoms_Å": "Pb 0.000 0.000 0.000; C 2.910 -0.750 -2.301; C 1.515 -0.302 -2.685; O 0.539 -0.826 -1.818; H 2.965 -1.840 -2.263; H 3.180 -0.348 -1.322; H 3.646 -0.392 -3.026; H 1.278 -0.655 -3.696; H 1.483 0.794 -2.704; C 2.797 2.564 1.427; C 1.435 2.621 0.766; O 1.302 1.623 -0.207; H 3.583 2.642 0.675; H 2.919 3.379 2.145; H 2.930 1.617 1.957; H 1.303 3.600 0.287; H 0.654 2.555 1.543"}}], "notes_on_the_results": {"remarks": ["The dimer is bridged by 2 OEt."]}, "run_times": ["search over shapes, conformers and spins, with the learned potential OrbMol-v2, 2 runs (17 to 34 atoms): 104 to 691 s each on 4 vCPUs (AMD EPYC).", "PBE0-D3(BJ) relaxations and vibrations, in the DFT code (34 atoms): 1,323 s on 16 vCPUs (AMD EPYC).", "single points in four functionals, with PBE0's charges and bond orders, in the DFT code (34 atoms): 364 s on 16 vCPUs (AMD EPYC).", "PBE0-D3(BJ) relaxations and vibrations, in the DFT code (17 atoms): 886 s on 8 vCPUs (AMD EPYC).", "single points in four functionals, with PBE0's charges and bond orders, in the DFT code (17 atoms): 172 s on 8 vCPUs (AMD EPYC).", "PBE0 single points without and with spin–orbit coupling, in the DFT code (34 atoms): 36 s on 16 vCPUs (AMD EPYC).", "CCSD(T) in a triple-zeta basis, and MP2 in a quadruple-zeta one, in the DFT code (34 atoms): 85 s on one H200.", "PBE0 single points without and with spin–orbit coupling, in the DFT code (17 atoms): 14 s on 8 vCPUs (AMD EPYC).", "CCSD(T) in a triple-zeta basis, and MP2 in a quadruple-zeta one, in the DFT code (17 atoms): 337 s on 16 vCPUs (AMD EPYC)."]}